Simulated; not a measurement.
{"formula": "Mg2ZrPt5", "space_group": "I4/mmm", "property": "Bader charges", "method": {"name": "r²SCAN, with Bader's analysis of the density", "program": "our DFT code", "known_error": "In our tests on over 100 crystals, our DFT code's and VASP's mean charges of an element differed by 0.01 e in the median, and by about 0.3 e at most, in perchlorates, where our DFT code's match a calculation with all the electrons."}, "notes": ["Sites are numbered by element in the order of the structure's list, and are given only where an element's atoms differ by 0.05 e or more.", "A Bader charge is not an oxidation state: in a salt it's usually smaller, and in an alloy it also counts how the atoms share the space.", "Our own script averages the atoms' charges, and gives any maximum of the density on a bond between two like atoms of a non-metal or metalloid to those atoms.", "Electrons between the atoms, as in an electride, count as an atom's unless the density has a maximum there.", "The values leave out spin–orbit coupling."], "values": {"mean_charges_e": {"Mg": 1.61, "Zr": 1.95, "Pt": -1.04}, "charges_of_unlike_sites_e": {"Pt1": -0.59, "Pt2": -1.15}, "mean_basin_volumes_Å3": {"Mg": 5.1, "Zr": 11.7, "Pt": 21.0}}, "structure": {"cell": {"a": 4.07, "c": 15.336}, "sites": [["Mg", "4e", 0, 0, 0.2516], ["Zr", "2a", 0, 0, 0], ["Pt", "2b", 0, 0, 0.5], ["Pt", "8g", 0, 0.5, 0.13]], "relaxed_in": "r²SCAN", "starting_structure": "a calculated one from the Alexandria database"}, "ground_state": {"method": "r²SCAN", "program": "our DFT code", "energy_above_hull_meV_per_atom": 48, "magnetic_order": "none"}, "run_times": {"this_property": ["Our DFT code, r²SCAN single point with Bader charges (8 atoms, 800 k-points): 19 s on 4 vCPUs (AMD EPYC)."]}}